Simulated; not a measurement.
{"formula": "InAsS3", "space_group": "Pnma", "property": "point defect", "of": {"defect": "In on As's site"}, "method": {"name": "HSE06 supercell at one k-point, with the atoms held where r²SCAN+rVV10 left them after a search in PBEsol, and corrected for its size", "program": "VASP 6.6.1, with our DFT code for the band gap and the permittivities, and pydefect 0.10.1 for the correction"}, "notes": ["Charges from 0 to −2 were calculated, in a supercell of 60 atoms whose images lie 9.5 Å apart. There, at one mean-value k-point, away from Γ, VASP relaxed nine defect structures with PBEsol, and then, with r²SCAN+rVV10, the best at each charge that the defect held. A relaxation stops, often at its first step in the second functional, once it is predicted to gain under 4 meV more in the first or 8 meV in the second, and that gain is counted. One that runs out of steps may have up to 50 meV left. The size correction (after Kumagai and Oba) uses a static permittivity of 12 to 30 by axis.", "VASP then ran HSE06 on one of the defect's structures and on the perfect cell, with the atoms held. Those are the states that were stable in r²SCAN or might become so, and the hybrid hasn't tested any other charge. The valence-band top is the perfect cell's highest level, moved by r²SCAN's step from its k-point to the true top, and the gap of 1.7 eV is HSE06's by our DFT code.", "Only the nearest neighbours are listed, so longer bonds may be left out.", "The remaining notes are on the crystal's structure and ground state.", "The gap in r²SCAN+rVV10 is typically 20 to 30% too narrow, by our tests."], "structure": {"cell": {"a": 9.501, "b": 3.68, "c": 13.216}, "sites": [["In", "4c", 0.1467, 0.25, 0.0414], ["As", "4c", 0.0479, 0.25, 0.634], ["S", "4c", 0.0011, 0.25, 0.8794], ["S", "4c", 0.1583, 0.25, 0.4807], ["S", "4c", 0.3162, 0.25, 0.2001]], "relaxed_in": "r²SCAN+rVV10", "starting_structure": "a guess, made by putting other elements into another crystal's structure, and relaxing or resizing it with learned potentials"}, "values": {"host_band_gap_eV": 1.66, "stable_charges": [0], "further_charges_may_be_stable": true, "transition_levels": []}, "ground_state": {"method": "r²SCAN+rVV10", "program": "our DFT code", "energy_above_hull_meV_per_atom": 43, "magnetic_order": "none"}, "notes_on_the_results": {"notes": ["The defect is neutral at every Fermi level, with no level found in the gap. No positive state was found to be stable in the gap. No negative state was found to be stable in the gap.", "Counting from the valence-band top, the study from r²SCAN+rVV10's energies, in the same gap, has no level in the gap.", "At a charge of 0, it has 6 S at 2.56 to 2.89 Å, where As had 4 S at 2.28 to 3.09 Å, and lies 0.3 Å off the site.", "No run was made at a positive charge, since the search stops where PBEsol shows no level of the defect's own for more holes, so such a state isn't ruled out.", "The remaining notes are on the crystal's structure and ground state.", "An estimate puts this formula's other structure higher. It rests on a stored DFT result in our DFT code's r²SCAN, shifted by a fit to the scale of our DFT code's r²SCAN+rVV10. Only the shift depends on a structure that a learned potential relaxed."], "on_the_method": {"known_error": "This sort of defect wasn't checked systematically, but donors' levels deeper than 0.1 eV were 0.3 eV from measured ones on average, and anion vacancies' 0.5 eV."}}, "run_times": {"this_property": ["Our DFT code, r²SCAN single point, 2 runs (20 atoms): 17 s (20 k-points) and 25 s (84 k-points) on 4 vCPUs (AMD EPYC).", "Our DFT code, r²SCAN single point with band energies (20 atoms, 20 k-points, bands at 68 k-points): 10 s on 16 vCPUs (AMD EPYC).", "Our DFT code, r²SCAN single point with band energies, 3 runs (20 atoms, 20 k-points): from 14 s (bands at 7 k-points) to 28 s (bands at 18 k-points) on 4 vCPUs (AMD EPYC), summing to 58 s.", "Our DFT code, HSE06 single point with band energies (20 atoms, 32 k-points, bands at 3 k-points): 3.2 min on 32 vCPUs (Intel Xeon).", "Our DFT code, r²SCAN single point with band energies (20 atoms, 48 k-points, bands at 4 k-points): 23 s on 4 vCPUs (Intel Xeon).", "Our DFT code, r²SCAN DFPT Γ-point phonons, permittivity and Born charges with their ground state (20 atoms, 60 k-points, further k-points of its own for the field's response): 4.6 min on 16 vCPUs (Intel Xeon).", "pydefect, finite-size charge corrections, 8 runs: 2 to 4 s each on 4 vCPUs, summing to 20 s.", "Its runs, timed or not, include those on the perfect crystal, and the semilocal search for the defect's structures."]}}